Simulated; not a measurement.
{"formula": "BaY2Si2O7F2", "space_group": "P-1", "property": "Bader charges", "method": {"name": "r²SCAN, with Bader's analysis of the density", "program": "our DFT code", "known_error": "In our tests on over 100 crystals, our DFT code's and VASP's mean charges of an element differed by 0.01 e in the median, and by about 0.3 e at most, in perchlorates, where our DFT code's match a calculation with all the electrons."}, "notes": ["Sites are numbered by element in the order of the structure's list, and are given only where an element's atoms differ by 0.05 e or more.", "A Bader charge is not an oxidation state: in a salt it's usually smaller, and in an alloy it also counts how the atoms share the space.", "Our own script averages the atoms' charges, and gives any maximum of the density on a bond between two like atoms of a non-metal or metalloid to those atoms.", "The remaining notes are on the crystal's structure and ground state.", "The gap in r²SCAN is typically 20 to 30% too narrow, by our tests."], "structure": {"cell": {"a": 5.168, "b": 6.842, "c": 11.744, "alpha": 92.96, "beta": 102.14, "gamma": 111.48}, "sites": [["Ba", "2i", 0.094, 0.3803, 0.2497], ["Y", "2i", 0.1729, 0.2017, 0.624], ["Y", "2i", 0.3166, 0.1948, 0.9559], ["Si", "2i", 0.2722, 0.9321, 0.218], ["Si", "2i", 0.372, 0.7516, 0.5656], ["O", "2i", 0.0215, 0.2737, 0.7909], ["O", "2i", 0.1272, 0.8534, 0.5558], ["O", "2i", 0.1722, 0.0587, 0.1168], ["O", "2i", 0.2942, 0.554, 0.6399], ["O", "2i", 0.3171, 0.0689, 0.3476], ["O", "2i", 0.4253, 0.7027, 0.4395], ["O", "2i", 0.448, 0.1183, 0.7846], ["F", "2i", 0.2862, 0.8261, 0.9457], ["F", "2i", 0.346, 0.4817, 0.0705]], "relaxed_in": "r²SCAN", "starting_structure": "a measured one from the Crystallography Open Database"}, "values": {"mean_charges_e": {"Ba": 1.68, "Y": 2.33, "Si": 3.31, "O": -1.61, "F": -0.83}, "charges_of_unlike_sites_e": {"Y1": 2.3, "Y2": 2.36, "O1": -1.6, "O2": -1.6, "O3": -1.59, "O4": -1.6, "O5": -1.7, "O6": -1.6, "O7": -1.6}, "mean_basin_volumes_Å3": {"Ba": 23.3, "Y": 12.2, "Si": 2.8, "O": 14.9, "F": 14.6}}, "ground_state": {"method": "r²SCAN", "program": "our DFT code", "energy_above_hull_meV_per_atom": 0, "magnetic_order": "none"}, "run_times": {"this_property": ["Our DFT code, r²SCAN single point with Bader charges (28 atoms, 126 k-points): 24 s on 16 vCPUs (AMD EPYC)."]}}